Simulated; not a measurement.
{"formula": "Ag8AuIn2", "space_group": "C2/m", "property": "Mössbauer parameters", "of": {"nucleus": "197Au"}, "method": {"name": "r²SCAN", "program": "dft", "known_error": "Those of linear gold(I) were 11 to 38% too small, and those of square-planar gold(III) up to 1.9 mm/s off, most of all where the measured one is near zero."}, "notes": ["Spin–orbit coupling is left out, which can move the gradients at and beside Au and In. In our tests it moved some heavy elements' by next to nothing, and Bi's in Bi₂Se₃ by over half."], "caution": "Some of these results are doubtful; see the notes after them.", "structure": {"cell": {"a": 15.015, "b": 4.181, "c": 6.651, "beta": 106.7}, "sites": [["Ag", "4i", 0.0882, 0, 0.4512], ["Ag", "4i", 0.1777, 0, 0.9126], ["Ag", "4i", 0.3647, 0, 0.8177], ["Ag", "4i", 0.457, 0, 0.2713], ["Au", "2a", 0, 0, 0], ["In", "4i", 0.2775, 0, 0.3512]], "relaxed_in": "r²SCAN", "starting_structure": "a calculated one from the Alexandria database"}, "values": {"sites": {"Au": {"isomer_shift_mm_per_s": null, "quadrupole_splitting_mm_per_s": -0.2}}}, "ground_state": {"method": "r²SCAN", "program": "dft", "energy_above_hull_meV_per_atom": 41, "magnetic_order": "none"}, "notes_on_the_results": {"notes": ["The parameters are for atoms at rest. Velocities are for the γ ray of 77.3 keV. The splitting has the sign of eQVzz, for the ground level's tabulated quadrupole moment Q of +547 mb (Stone, IAEA, INDC(NDS)-0833, 2021).", "At Au the isomer shift comes out as +1.22 mm/s.", "At Au, a coarser mesh of k-points changes the quadrupole splitting by 0.06 mm/s.", "So its gradient, in 10²¹ V/m², isn't given as a value: Vzz = −1.64 at 36° to its shortest bond (to Ag) and η = 0.96.", "By Löwdin's projections in the DFT code, Au's d orbitals hold 9.81 electrons, and dxy + dx²−y² − (dxz + dyz)/2 − dz² is 0.00, with z along the axis of Vzz. These counts move charge from anions to cations, so they compare only between sites with like neighbours, and to about 0.03 electron. A positive imbalance makes Vzz more positive, but uneven p orbitals, which aren't counted, often outweigh it.", "The isomer shift is against a source in Pt, from the density at the nucleus by a straight line that is fitted to the measured shifts of 12 sites. It misses those by nearly a fifth of their range, so the shift isn't given as a value."]}, "run_times": {"this_property": ["r²SCAN single point with electric field gradients (11 atoms, 1,024 k-points): 2.1 min on 16 vCPUs (Intel Xeon).", "r²SCAN single point with electric field gradients on a coarser k-mesh as a check (11 atoms, 450 k-points): 41 s on 4 vCPUs (Intel Xeon).", "r²SCAN single point (11 atoms, 450 k-points): 13 s on 16 vCPUs (AMD EPYC).", "Together these used 39 vCPU-minutes."]}}